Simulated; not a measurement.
{"material": "amorphous Nb₂O₅ on Ga₂AsP", "family": "amorphous insulators on silicon, germanium and other cubic channels", "design": {"channel": "Ga2AsP", "host": "Nb", "guest": null, "share": 0.5, "nitrogen": 0}, "what": "one periodic stack of amorphous Nb₂O₅ and Ga₂AsP(001), with two interfaces", "formula": "Ga48Nb34As20O97P20", "method": "A stack is periodic, with two abrupt interfaces on Ga₂AsP(001), and has no native oxide, interlayer, hydrogen or fixed charge. Both of the channel's faces end in Ga. The insulator has just enough extra anions to take the electrons of the faces' cut bonds. The channel is an unstrained, ordered cell of eight atoms, and not a random alloy. The insulator was melted and quenched between the faces by the learned potential PET-MAD, with every mass set to 25 u, under restraints that keep the channel whole, its back bonds free of anions, the anions apart and the film unpolarised. Then r²SCAN relaxed it for up to about eight steps at one k-point, with the channel's inner planes held, and lined up the two sides by the potentials at their atoms. The insulator's edges are medians over 6 cells of the glass alone, which PET-MAD quenched and r²SCAN relaxed. They are from PBE0 with 1/ε∞ of exact exchange, in one snapshot of PET-MAD's zero-point and 300 K vibrations. The channel's edges are HSE06's at r²SCAN's lattice, with the valence edge raised as spin–orbit coupling raises r²SCAN's. The code is our DFT code, but for the channel's lattice and spin–orbit shift and the glass's ε∞, which are VASP's.", "check_against_measurements": {"summary": "This method failed its check, against internal photoemission from one group on 12 channels and photoemission from seven groups on silicon. Between channels, a change in the insulator's conduction edge over the channel's valence edge was 0.68 eV off (root mean square), where 0.5 was allowed and predicting no change gives 0.70. A change of insulator was 0.69 eV off for electrons, against 0.64, and 0.87 for holes, against 0.92. Without silica, both were about twice as far off as predicting no change. Against internal photoemission, the conduction edges of insulators other than silica lay 0.5 eV too low on silicon, on average, and 0.5 eV too high on germanium. Barriers for holes were 0.7 eV too high on average, and Al₂O₃'s and HfO₂'s on silicon 0.9 to 2.3 eV too high. Nine of the alloy channels weren't compared, SiGe among them. The channel's gap, which the barrier for electrons subtracts, is unchecked, as are the density, the permittivity and the bonds.", "properties": {}}, "caveats": ["The potential feels no long-range field, and it sets where the ions near the interface end up, and so the interface's dipole. Melting eight pairs again in r²SCAN moved their mean barriers by up to 0.7 eV, and the standard errors leave that out.", "A stack has a gap if r²SCAN gives it over 0.3 eV at its one k-point. The others are averaged in, and the mean is unsound if they are the majority.", "By our own rule, a cell is partly crystallised if its cations' strongest Bragg peak is over half a perfect crystal's. Glassy ones have 0.15 to 0.4 of it, and some lie between.", "The hybrid's gaps of these glasses can miss those of real films by about 2 eV either way. Silica's is 9.9 eV against a measured 8.9 (Afanas'ev and Stesmans, 2000)."], "this_stack": {"electron_barrier_ev": 0.062, "hole_barrier_ev": 3.391, "r2scan_gap_at_one_k_point_ev": 0.93}, "mean_of_all_stacks": {"electron_barrier_ev": 0.111, "hole_barrier_ev": 3.342, "percent_with_a_gap": 90.0}, "partly_crystallised": false, "strongest_bragg_peak_of_the_cations": 0.223, "mean_atom_of_the_channel_faces": {"bonds_to_insulator_anions": 2.062, "bonds_to_insulator_cations": 0.0, "bonds_along_the_face": 0.0, "share_with_under_four_bonds": 0.0}, "largest_force_left_ev_angstrom": 0.125, "quench_ps": 13.8, "structure_from_learned_potential": {"lattice_angstrom": [[11.115, 0.0, 0.0], [0.0, 11.115, 0.0], [0.0, 0.0, 38.648]], "sites_fractional": [["Ga", 0.0216, 0.0323, 0.3629], ["Ga", 0.2445, 0.2378, 0.3582], ["Ga", 0.0349, 0.5377, 0.3638], ["Ga", 0.2349, 0.7541, 0.3533], ["Ga", 0.5298, 0.0182, 0.3628], ["Ga", 0.7173, 0.2399, 0.3553], ["Ga", 0.5239, 0.522, 0.3556], ["Ga", 0.7303, 0.7261, 0.3632], ["P", 0.1322, 0.3857, 0.327], ["As", 0.3802, 0.1184, 0.3246], ["P", 0.1174, 0.8897, 0.3231], ["As", 0.3779, 0.6343, 0.3217], ["P", 0.6206, 0.3798, 0.3201], ["As", 0.8768, 0.131, 0.3253], ["P", 0.6304, 0.8746, 0.327], ["As", 0.8809, 0.6272, 0.3259], ["Ga", 0.0072, 0.2564, 0.2895], ["Ga", 0.2473, 0.0021, 0.2873], ["Ga", 0.0019, 0.7528, 0.2881], ["Ga", 0.249, 0.5032, 0.2879], ["Ga", 0.5012, 0.2495, 0.2872], ["Ga", 0.7494, 0.9996, 0.2895], ["Ga", 0.51, 0.7581, 0.288], ["Ga", 0.7521, 0.5025, 0.288], ["P", 0.125, 0.125, 0.2517], ["As", 0.375, 0.375, 0.2517], ["P", 0.125, 0.625, 0.2517], ["As", 0.375, 0.875, 0.2517], ["P", 0.625, 0.125, 0.2517], ["As", 0.875, 0.375, 0.2517], ["P", 0.625, 0.625, 0.2517], ["As", 0.875, 0.875, 0.2517], ["Ga", 0.0044, 0.0, 0.2157], ["Ga", 0.2456, 0.25, 0.2157], ["Ga", 0.0044, 0.5, 0.2157], ["Ga", 0.2456, 0.75, 0.2157], ["Ga", 0.5044, 0.0, 0.2157], ["Ga", 0.7456, 0.25, 0.2157], ["Ga", 0.5044, 0.5, 0.2157], ["Ga", 0.7456, 0.75, 0.2157], ["P", 0.125, 0.375, 0.1798], ["As", 0.375, 0.125, 0.1798], ["P", 0.125, 0.875, 0.1798], ["As", 0.375, 0.625, 0.1798], ["P", 0.625, 0.375, 0.1798], ["As", 0.875, 0.125, 0.1798], ["P", 0.625, 0.875, 0.1798], ["As", 0.875, 0.625, 0.1798], ["Ga", 0.0044, 0.25, 0.1438], ["Ga", 0.2456, 0.0, 0.1438], ["Ga", 0.0044, 0.75, 0.1438], ["Ga", 0.2456, 0.5, 0.1438], ["Ga", 0.5044, 0.25, 0.1438], ["Ga", 0.7456, 0.0, 0.1438], ["Ga", 0.5044, 0.75, 0.1438], ["Ga", 0.7456, 0.5, 0.1438], ["P", 0.125, 0.125, 0.1079], ["As", 0.375, 0.375, 0.1079], ["P", 0.125, 0.625, 0.1079], ["As", 0.375, 0.875, 0.1079], ["P", 0.625, 0.125, 0.1079], ["As", 0.875, 0.375, 0.1079], ["P", 0.625, 0.625, 0.1079], ["As", 0.875, 0.875, 0.1079], ["Ga", 0.0075, 0.9964, 0.0713], ["Ga", 0.2449, 0.253, 0.073], ["Ga", 0.999, 0.5092, 0.0692], ["Ga", 0.2419, 0.7536, 0.0696], ["Ga", 0.5036, 0.9991, 0.0743], ["Ga", 0.7456, 0.252, 0.0747], ["Ga", 0.5002, 0.5041, 0.071], ["Ga", 0.7462, 0.7484, 0.071], ["P", 0.1281, 0.3755, 0.0361], ["As", 0.3731, 0.1221, 0.0401], ["P", 0.1183, 0.8755, 0.0314], ["As", 0.3702, 0.627, 0.0328], ["P", 0.6304, 0.3753, 0.0396], ["As", 0.8743, 0.1312, 0.0405], ["P", 0.6251, 0.8849, 0.0382], ["As", 0.8597, 0.6247, 0.031], ["Ga", 0.9881, 0.2624, 0.0035], ["Ga", 0.2166, 0.0447, 0.0027], ["Ga", 0.9578, 0.7748, 0.9928], ["Ga", 0.2274, 0.5045, 0.9963], ["Ga", 0.5289, 0.2248, 0.0084], ["Ga", 0.7521, 0.0098, 0.0031], ["Ga", 0.4987, 0.7706, 0.0019], ["Ga", 0.7366, 0.456, 0.9917], ["O", 0.9455, 0.4798, 0.769], ["O", 0.7208, 0.5148, 0.7742], ["O", 0.7739, 0.3315, 0.3916], ["Nb", 0.8635, 0.4781, 0.6725], ["O", 0.0707, 0.4789, 0.7044], ["O", 0.962, 0.4979, 0.4052], ["O", 0.4233, 0.7212, 0.8472], ["O", 0.8268, 0.0597, 0.6794], ["Nb", 0.7243, 0.2217, 0.9402], ["O", 0.6247, 0.1358, 0.3777], ["O", 0.1098, 0.0191, 0.8451], ["O", 0.5678, 0.2528, 0.8483], ["Nb", 0.434, 0.5502, 0.8586], ["O", 0.438, 0.0026, 0.9067], ["O", 0.0758, 0.5455, 0.9794], ["O", 0.1491, 0.6445, 0.3817], ["O", 0.3345, 0.9264, 0.837], ["O", 0.3036, 0.8274, 0.894], ["O", 0.8359, 0.6045, 0.7089], ["O", 0.0763, 0.1243, 0.9843], ["O", 0.353, 0.4006, 0.8527], ["O", 0.1678, 0.3872, 0.4346], ["O", 0.2305, 0.0605, 0.4384], ["O", 0.8302, 0.0079, 0.8457], ["O", 0.803, 0.4316, 0.8414], ["Nb", 0.2055, 0.412, 0.8262], ["O", 0.6334, 0.1335, 0.9111], ["Nb", 0.7808, 0.4003, 0.5134], ["O", 0.797, 0.3255, 0.9059], ["O", 0.9679, 0.7094, 0.9467], ["O", 0.9518, 0.465, 0.6283], ["Nb", 0.0825, 0.4199, 0.7465], ["O", 0.5073, 0.5451, 0.9018], ["O", 0.64, 0.3532, 0.9602], ["O", 0.3023, 0.2576, 0.4046], ["O", 0.0431, 0.1221, 0.9111], ["O", 0.0605, 0.4355, 0.847], ["O", 0.7748, 0.5573, 0.9535], ["Nb", 0.1441, 0.2171, 0.4327], ["Nb", 0.8754, 0.3755, 0.425], ["O", 0.2056, 0.4701, 0.7798], ["Nb", 0.2234, 0.7263, 0.4302], ["O", 0.7212, 0.4775, 0.657], ["O", 0.1554, 0.2208, 0.4828], ["Nb", 0.2322, 0.7643, 0.85], ["O", 0.1401, 0.9179, 0.947], ["O", 0.3854, 0.8306, 0.9706], ["O", 0.1667, 0.7944, 0.8057], ["Nb", 0.3415, 0.4178, 0.427], ["O", 0.4166, 0.1201, 0.7961], ["Nb", 0.4838, 0.8758, 0.8688], ["O", 0.2542, 0.591, 0.8469], ["O", 0.3005, 0.4926, 0.9533], ["Nb", 0.3725, 0.9808, 0.444], ["O", 0.8288, 0.3503, 0.5636], ["Nb", 0.925, 0.1713, 0.669], ["O", 0.6395, 0.288, 0.5123], ["O", 0.0772, 0.1308, 0.685], ["O", 0.3212, 0.8283, 0.4607], ["Nb", 0.6314, 0.6728, 0.9341], ["O", 0.1766, 0.0336, 0.7798], ["O", 0.095, 0.2532, 0.746], ["Nb", 0.7662, 0.8733, 0.8155], ["O", 0.9223, 0.569, 0.8953], ["Nb", 0.2628, 0.0793, 0.8211], ["O", 0.3096, 0.1122, 0.7183], ["Nb", 0.9219, 0.7452, 0.8915], ["O", 0.9344, 0.2027, 0.619], ["Nb", 0.3165, 0.9251, 0.9376], ["O", 0.1174, 0.1568, 0.3808], ["O", 0.4667, 0.9756, 0.4059], ["Nb", 0.4856, 0.2409, 0.4961], ["Nb", 0.6815, 0.4167, 0.8099], ["O", 0.5504, 0.5111, 0.8259], ["Nb", 0.4786, 0.1729, 0.8847], ["O", 0.0928, 0.7507, 0.8753], ["O", 0.9731, 0.2381, 0.4332], ["O", 0.0678, 0.7469, 0.4459], ["O", 0.4439, 0.3557, 0.4612], ["O", 0.7801, 0.4162, 0.4625], ["Nb", 0.9539, 0.5247, 0.9475], ["O", 0.9979, 0.715, 0.7575], ["O", 0.8832, 0.9229, 0.9796], ["Nb", 0.4527, 0.4271, 0.9497], ["O", 0.9841, 0.9695, 0.4047], ["O", 0.8558, 0.9009, 0.4673], ["Nb", 0.9253, 0.3837, 0.8778], ["O", 0.9374, 0.926, 0.904], ["O", 0.9619, 0.3903, 0.5064], ["O", 0.6692, 0.0024, 0.793], ["O", 0.3077, 0.5832, 0.4387], ["O", 0.6318, 0.7714, 0.9713], ["O", 0.875, 0.3203, 0.6908], ["O", 0.4273, 0.4491, 0.3885], ["Nb", 0.9231, 0.8431, 0.4311], ["O", 0.6593, 0.2653, 0.7881], ["O", 0.4501, 0.3018, 0.9143], ["O", 0.2758, 0.8292, 0.3953], ["O", 0.4214, 0.3282, 0.9866], ["O", 0.3102, 0.0673, 0.9625], ["Nb", 0.5758, 0.1295, 0.8094], ["O", 0.546, 0.0341, 0.8519], ["Nb", 0.9533, 0.3439, 0.5935], ["O", 0.7363, 0.5409, 0.524], ["O", 0.9282, 0.9291, 0.7884], ["O", 0.5351, 0.785, 0.9071], ["O", 0.7692, 0.7507, 0.7796], ["O", 0.7604, 0.7342, 0.9084], ["Nb", 0.0641, 0.8676, 0.7709], ["O", 0.6453, 0.1298, 0.9848], ["O", 0.0925, 0.3329, 0.5671], ["O", 0.6317, 0.8313, 0.8422], ["O", 0.1991, 0.2486, 0.8172], ["Nb", 0.9706, 0.0614, 0.867], ["O", 0.0196, 0.3962, 0.9199], ["O", 0.4571, 0.0803, 0.4765], ["Nb", 0.1619, 0.0977, 0.7286], ["O", 0.1015, 0.9291, 0.7272], ["O", 0.5428, 0.5607, 0.9674], ["Nb", 0.0001, 0.0199, 0.9465], ["O", 0.8895, 0.3767, 0.9796], ["O", 0.3283, 0.1507, 0.8643], ["Nb", 0.8531, 0.6235, 0.7559], ["O", 0.2074, 0.4723, 0.5073], ["O", 0.8095, 0.7733, 0.4021], ["O", 0.3802, 0.2602, 0.5281], ["O", 0.8589, 0.1323, 0.9539], ["O", 0.871, 0.7733, 0.8468], ["O", 0.6238, 0.6179, 0.3784], ["Nb", 0.1213, 0.3487, 0.5156], ["O", 0.9467, 0.2273, 0.858]]}, "structure_after_r2scan": {"lattice_angstrom": [[11.115, 0.0, 0.0], [0.0, 11.115, 0.0], [0.0, 0.0, 38.648]], "sites_fractional": [["Ga", 0.0185, 0.0226, 0.3596], ["Ga", 0.2428, 0.2356, 0.3541], ["Ga", 0.0271, 0.5292, 0.3649], ["Ga", 0.2336, 0.7502, 0.3545], ["Ga", 0.5311, 0.0085, 0.3608], ["Ga", 0.712, 0.2362, 0.3549], ["Ga", 0.5204, 0.518, 0.3575], ["Ga", 0.7268, 0.7277, 0.3622], ["P", 0.1283, 0.3853, 0.3261], ["As", 0.3815, 0.1138, 0.3235], ["P", 0.1185, 0.8829, 0.3223], ["As", 0.3761, 0.6309, 0.323], ["P", 0.6165, 0.3783, 0.3205], ["As", 0.8725, 0.1295, 0.3248], ["P", 0.6308, 0.871, 0.3245], ["As", 0.8787, 0.6245, 0.3265], ["Ga", 0.0052, 0.2542, 0.2892], ["Ga", 0.2463, 0.0002, 0.2868], ["Ga", 0.0002, 0.7484, 0.288], ["Ga", 0.2476, 0.5031, 0.2878], ["Ga", 0.5004, 0.2474, 0.2868], ["Ga", 0.7479, 0.9997, 0.2885], ["Ga", 0.507, 0.7537, 0.2877], ["Ga", 0.7495, 0.5011, 0.2883], ["P", 0.125, 0.125, 0.2517], ["As", 0.375, 0.375, 0.2517], ["P", 0.125, 0.625, 0.2517], ["As", 0.375, 0.875, 0.2517], ["P", 0.625, 0.125, 0.2517], ["As", 0.875, 0.375, 0.2517], ["P", 0.625, 0.625, 0.2517], ["As", 0.875, 0.875, 0.2517], ["Ga", 0.0044, 0.0, 0.2157], ["Ga", 0.2456, 0.25, 0.2157], ["Ga", 0.0044, 0.5, 0.2157], ["Ga", 0.2456, 0.75, 0.2157], ["Ga", 0.5044, 0.0, 0.2157], ["Ga", 0.7456, 0.25, 0.2157], ["Ga", 0.5044, 0.5, 0.2157], ["Ga", 0.7456, 0.75, 0.2157], ["P", 0.125, 0.375, 0.1798], ["As", 0.375, 0.125, 0.1798], ["P", 0.125, 0.875, 0.1798], ["As", 0.375, 0.625, 0.1798], ["P", 0.625, 0.375, 0.1798], ["As", 0.875, 0.125, 0.1798], ["P", 0.625, 0.875, 0.1798], ["As", 0.875, 0.625, 0.1798], ["Ga", 0.0044, 0.25, 0.1438], ["Ga", 0.2456, 0.0, 0.1438], ["Ga", 0.0044, 0.75, 0.1438], ["Ga", 0.2456, 0.5, 0.1438], ["Ga", 0.5044, 0.25, 0.1438], ["Ga", 0.7456, 0.0, 0.1438], ["Ga", 0.5044, 0.75, 0.1438], ["Ga", 0.7456, 0.5, 0.1438], ["P", 0.125, 0.125, 0.1079], ["As", 0.375, 0.375, 0.1079], ["P", 0.125, 0.625, 0.1079], ["As", 0.375, 0.875, 0.1079], ["P", 0.625, 0.125, 0.1079], ["As", 0.875, 0.375, 0.1079], ["P", 0.625, 0.625, 0.1079], ["As", 0.875, 0.875, 0.1079], ["Ga", 0.0101, 0.9937, 0.0715], ["Ga", 0.2482, 0.2489, 0.0729], ["Ga", 0.0017, 0.5056, 0.0694], ["Ga", 0.2439, 0.75, 0.0696], ["Ga", 0.5065, 0.9962, 0.0744], ["Ga", 0.7484, 0.2482, 0.0744], ["Ga", 0.5023, 0.501, 0.0711], ["Ga", 0.7494, 0.7439, 0.0712], ["P", 0.1305, 0.3699, 0.0353], ["As", 0.3738, 0.1146, 0.0393], ["P", 0.1188, 0.8696, 0.0306], ["As", 0.3716, 0.6211, 0.0319], ["P", 0.6293, 0.3671, 0.0387], ["As", 0.8756, 0.1248, 0.0393], ["P", 0.6278, 0.8795, 0.038], ["As", 0.8596, 0.6156, 0.0304], ["Ga", 0.9933, 0.253, 0.0029], ["Ga", 0.2204, 0.0335, 0.0016], ["Ga", 0.9581, 0.7657, 0.9926], ["Ga", 0.2316, 0.4963, 0.9953], ["Ga", 0.532, 0.2128, 0.0078], ["Ga", 0.7564, 0.9981, 0.0025], ["Ga", 0.5013, 0.7655, 0.0022], ["Ga", 0.7357, 0.4439, 0.991], ["O", 0.9247, 0.409, 0.7672], ["O", 0.6971, 0.4547, 0.7748], ["O", 0.7589, 0.3309, 0.3919], ["Nb", 0.8568, 0.4242, 0.6706], ["O", 0.0376, 0.4345, 0.7013], ["O", 0.9564, 0.4841, 0.4062], ["O", 0.4225, 0.6979, 0.8473], ["O", 0.7406, 0.0128, 0.6764], ["Nb", 0.7214, 0.2025, 0.9391], ["O", 0.623, 0.1272, 0.3765], ["O", 0.113, 0.997, 0.8406], ["O", 0.5747, 0.2343, 0.8441], ["Nb", 0.4334, 0.5266, 0.8573], ["O", 0.4366, 0.9865, 0.904], ["O", 0.0825, 0.5347, 0.9751], ["O", 0.1418, 0.6399, 0.3817], ["O", 0.3367, 0.902, 0.8346], ["O", 0.302, 0.8084, 0.8929], ["O", 0.813, 0.5439, 0.711], ["O", 0.0798, 0.114, 0.982], ["O", 0.3525, 0.3783, 0.8485], ["O", 0.1575, 0.36, 0.4341], ["O", 0.2378, 0.042, 0.4253], ["O", 0.8409, 0.9751, 0.8399], ["O", 0.805, 0.4022, 0.8407], ["Nb", 0.2026, 0.3875, 0.8229], ["O", 0.6359, 0.1143, 0.9086], ["Nb", 0.7695, 0.3246, 0.5154], ["O", 0.7941, 0.3108, 0.9049], ["O", 0.9626, 0.6974, 0.9453], ["O", 0.951, 0.3794, 0.6291], ["Nb", 0.0673, 0.3774, 0.7438], ["O", 0.5032, 0.5249, 0.901], ["O", 0.6431, 0.3387, 0.9587], ["O", 0.298, 0.253, 0.4001], ["O", 0.0525, 0.0958, 0.9078], ["O", 0.0617, 0.4069, 0.8461], ["O", 0.7761, 0.5441, 0.953], ["Nb", 0.1357, 0.1938, 0.4266], ["Nb", 0.8685, 0.3575, 0.4247], ["O", 0.1889, 0.4407, 0.776], ["Nb", 0.2038, 0.7061, 0.431], ["O", 0.7296, 0.4635, 0.6492], ["O", 0.1436, 0.1667, 0.4751], ["Nb", 0.232, 0.7412, 0.8492], ["O", 0.1401, 0.9001, 0.9465], ["O", 0.3885, 0.8177, 0.9693], ["O", 0.1659, 0.7656, 0.8041], ["Nb", 0.3315, 0.3999, 0.4274], ["O", 0.4285, 0.0907, 0.793], ["Nb", 0.4849, 0.8538, 0.868], ["O", 0.2532, 0.5689, 0.8438], ["O", 0.3057, 0.4771, 0.9525], ["Nb", 0.3624, 0.9461, 0.436], ["O", 0.8179, 0.2675, 0.5659], ["Nb", 0.8596, 0.1073, 0.6712], ["O", 0.6101, 0.2368, 0.5122], ["O", 0.9902, 0.049, 0.6965], ["O", 0.2999, 0.8076, 0.4605], ["Nb", 0.6306, 0.6545, 0.9344], ["O", 0.1995, 0.0223, 0.7738], ["O", 0.0927, 0.2148, 0.7401], ["Nb", 0.7697, 0.8247, 0.8149], ["O", 0.9295, 0.5457, 0.8958], ["Nb", 0.2677, 0.0541, 0.8161], ["O", 0.2545, 0.0612, 0.6984], ["Nb", 0.9234, 0.7253, 0.8944], ["O", 0.9075, 0.119, 0.6229], ["Nb", 0.3163, 0.9088, 0.9363], ["O", 0.1151, 0.1501, 0.3742], ["O", 0.4757, 0.9429, 0.402], ["Nb", 0.4544, 0.1996, 0.4947], ["Nb", 0.675, 0.363, 0.8153], ["O", 0.5571, 0.4842, 0.8282], ["Nb", 0.481, 0.1542, 0.8816], ["O", 0.0914, 0.7284, 0.8737], ["O", 0.9638, 0.2184, 0.4252], ["O", 0.0484, 0.7388, 0.4451], ["O", 0.422, 0.3259, 0.4627], ["O", 0.7828, 0.3694, 0.4661], ["Nb", 0.9542, 0.5047, 0.9469], ["O", 0.9869, 0.6354, 0.7582], ["O", 0.8839, 0.9116, 0.9778], ["Nb", 0.4554, 0.4082, 0.9476], ["O", 0.9928, 0.9673, 0.4033], ["O", 0.8509, 0.9192, 0.4652], ["Nb", 0.9299, 0.3556, 0.8788], ["O", 0.9372, 0.9056, 0.9016], ["O", 0.9478, 0.2849, 0.5097], ["O", 0.6691, 0.9539, 0.7902], ["O", 0.2773, 0.5592, 0.4412], ["O", 0.6334, 0.7568, 0.9704], ["O", 0.8224, 0.2683, 0.6874], ["O", 0.4294, 0.4503, 0.3929], ["Nb", 0.9156, 0.8502, 0.4301], ["O", 0.6841, 0.2161, 0.7885], ["O", 0.4537, 0.2836, 0.9109], ["O", 0.2752, 0.8142, 0.3976], ["O", 0.423, 0.3043, 0.9828], ["O", 0.3094, 0.0521, 0.9603], ["Nb", 0.5885, 0.0866, 0.8062], ["O", 0.555, 0.011, 0.8507], ["Nb", 0.9423, 0.2549, 0.5955], ["O", 0.7431, 0.4655, 0.53], ["O", 0.922, 0.8701, 0.7833], ["O", 0.5329, 0.7668, 0.9068], ["O", 0.7617, 0.6939, 0.7816], ["O", 0.7581, 0.7084, 0.9057], ["Nb", 0.0503, 0.7866, 0.7685], ["O", 0.6483, 0.1171, 0.9833], ["O", 0.0777, 0.2375, 0.5684], ["O", 0.6303, 0.8024, 0.8423], ["O", 0.2009, 0.2244, 0.8142], ["Nb", 0.9734, 0.033, 0.8637], ["O", 0.0205, 0.3677, 0.9201], ["O", 0.4378, 0.0506, 0.4705], ["Nb", 0.1345, 0.0449, 0.7251], ["O", 0.1083, 0.8646, 0.7302], ["O", 0.5449, 0.5422, 0.9662], ["Nb", 0.0056, 0.0091, 0.9455], ["O", 0.8924, 0.3663, 0.9788], ["O", 0.3372, 0.1327, 0.8595], ["Nb", 0.8256, 0.5542, 0.7574], ["O", 0.1683, 0.4054, 0.5107], ["O", 0.7996, 0.7868, 0.401], ["O", 0.3327, 0.2078, 0.5238], ["O", 0.8624, 0.1197, 0.9499], ["O", 0.8712, 0.742, 0.8468], ["O", 0.6232, 0.6176, 0.3778], ["Nb", 0.1133, 0.2642, 0.5168], ["O", 0.9432, 0.1999, 0.8578]]}, "definitions": "The barrier for holes is the channel's valence edge less the insulator's, and that for electrons is the insulator's conduction edge less the channel's. By our own rule, the glass's valence edge passes over one filled level for every 20 anions, which in oxides usually puts it 0.2 to 0.7 eV under the highest, and with nitrogen can put it further. Its conduction edge passes over up to as many empty levels that are spread over fewer than ten atoms.", "run_times": ["r²SCAN and HSE06 on the channel's crystal in our DFT code (8 atoms): 49 s on 16 vCPUs (AMD EPYC).", "melt, quench and vibrations of the glass with PET-MAD, 6 runs (98 atoms): 1,696 to 1,790 s each on 4 vCPUs (Intel Xeon).", "r²SCAN relaxation of the glass in our DFT code, 6 runs (98 atoms): 217 to 749 s each on 16 vCPUs (AMD EPYC, Intel Xeon).", "levels of the glass in our DFT code, once with HSE06 and twice with dielectric-dependent PBE0, 6 runs (98 atoms): 242 to 459 s each on 16 vCPUs (AMD EPYC).", "melt and quench of the insulator on the channel with PET-MAD, 10 runs (219 atoms): 1,063 to 2,668 s each on 16 vCPUs (AMD EPYC).", "r²SCAN relaxation of the stack in our DFT code, 10 runs (219 atoms): 267 to 671 s each on 16 vCPUs (AMD EPYC, Intel Xeon)."]}